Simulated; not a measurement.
{"formula": "BaAu3Sb", "space_group": "Cmcm", "property": "orbital make-up of the electronic states", "method": {"name": "r²SCAN+rVV10, with Löwdin's projections of the states", "program": "our DFT code", "known_error": "In our tests on 61 crystals, our DFT code and VASP agreed within 0.05 eV on a centre and 1 point on a share nine times in ten, but another choice of orbitals often changes a share by 10 to 60% of itself, and typically moves a centre by 0.1 eV, or by 0.3 for an early metal's d and 0.7 for a metal's p."}, "notes": ["Our DFT code projects the states on free atoms' orbitals, made orthogonal by Löwdin's method, and our own script averages over energy, so counts and shares are approximate.", "A shell's centre is the mean energy of the middle 80% of its filled states, over all its element's atoms, and its marks are the means around their 10% and 90% points. Its count includes its share of the bonds, so a formally empty shell has one too.", "Energies are from the Fermi level, and states are counted down to −12 eV, or −17 for Ba 5p, Sb 5s and Sb 5p. A shell may have gaps between its marks, so its centre is a mean and needn't be a level. Weight in a distant band can pull a mark far out, and the centre too.", "Densities of states are of both spins, and are converged to about 5%, except beside narrow peaks and in dips. Those at the Fermi level are averaged over about 0.1 eV, so beside a steep edge they take in its tail.", "The rest of the states lies in shells that aren't named, such as most elements' outer s, or in no orbital, as between the atoms. Most metals' empty p shells aren't projected on, so their neighbours' counts and shares take in part of that weight.", "The empty d shell of Ba is projected on for the shares, and not for the counts.", "The d shell of Ba is wide enough to take in part of the neighbours' states, so its weight at the Fermi level can be too high.", "These states are calculated without spin–orbit coupling, which would split Au 5d, Ba 5p and Sb 5p."], "structure": {"cell": {"a": 6.661, "b": 10.768, "c": 6.988}, "sites": [["Ba", "4c", 0, 0.2467, 0.25], ["Au", "4c", 0, 0.6566, 0.25], ["Au", "8e", 0.2912, 0, 0], ["Sb", "4c", 0, 0.9005, 0.25]], "relaxed_in": "r²SCAN+rVV10", "starting_structure": "a calculated one from the Alexandria database"}, "values": {"filled_shells": {"Ba 5p": {"electrons_per_atom": 6.0, "centre_eV": -13.67, "lower_mark_eV": -13.8, "upper_mark_eV": -13.3}, "Au 5d": {"electrons_per_atom": 9.8, "centre_eV": -4.39, "lower_mark_eV": -5.8, "upper_mark_eV": -2.8}, "Sb 5s": {"electrons_per_atom": 1.8, "centre_eV": -9.43, "lower_mark_eV": -10.6, "upper_mark_eV": -2.6}, "Sb 5p": {"electrons_per_atom": 4.0, "centre_eV": -3.08, "lower_mark_eV": -6.0, "upper_mark_eV": -0.4}}, "states_at_the_fermi_level_per_eV_per_atom": 0.29, "mean_states_per_eV_per_atom_in_ranges_from_the_fermi_level": {"−1.5 to 0 eV": 0.44, "−0.3 to 0 eV": 0.44, "0 to 0.3 eV": 0.19, "0 to 1.5 eV": 0.35}, "shares_at_the_fermi_level_percent": {"Sb 5p": 38, "Ba 5d": 23, "Au 5d": 19, "Sb 5s": 2, "the rest": 19}, "states_at_the_fermi_level_per_eV_per_atom_of_its_element": {"Ba 5d": 0.33, "Au 5d": 0.091, "Sb 5s": 0.025, "Sb 5p": 0.55}}, "ground_state": {"method": "r²SCAN+rVV10", "program": "our DFT code", "energy_above_hull_meV_per_atom": 43, "magnetic_order": "none"}, "notes_on_the_results": {"notes": ["Within 1.5 eV of the Fermi level the density of states, per eV and atom and averaged over about 0.1 eV, is highest (0.54) at −0.40 eV. It stays above half of that from −1.78 to +0.03 eV, which reaches beyond those 1.5 eV. Within 1.5 eV of the Fermi level it is lowest (0.17) at +0.20 eV."]}, "run_times": {"this_property": ["Our DFT code, r²SCAN+rVV10 single point with density of states, 2 runs (10 atoms, 245 k-points, 1,440-point k-mesh for the density of states): 37 to 41 s each on 16 vCPUs (AMD EPYC).", "Of these, the runs added for the analysis of the shells (methods run: r²SCAN+rVV10) used 9.9 vCPU-minutes.", "Of these, the runs added for the analysis of the Fermi level (methods run: r²SCAN+rVV10) used 11 vCPU-minutes.", "A calculation may also rest on runs that weren't added for it."]}}